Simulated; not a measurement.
{"fragment": "AlH3(N(CH3)3)", "formula": "AlC3H12N", "covered_by": "Al*, 24 in the cell, or 17.5 a nm²", "face": "γ-TiAl(110)", "about": "Part of a network of reactions for the thermal atomic layer deposition of TiAl on itself. The slab was cut from the crystal at rev-vdW-DF2's lattice (a = 2.808, c = 4.064 Å), and is 8.4 Å thick, with its lowest 57% of atoms held and Al outermost. Its indices are those of the usual four-atom cell, whose a is √2 times that one. In rev-vdW-DF2 it had the lowest surface energy, by only 1 to 3%, of 8 endings of 5 low-index faces that aren't polar, each in its smallest cell, at chemical potentials midway between those of the film's equilibria with its two neighbouring solids. In rev-vdW-DF2's tests of this slab with Cl, CO and an adatom, a finer k-mesh than the energies' moved an energy of adsorption by up to 0.02 eV (1.3%), a wider cell (where the site was the same) by 0.02 eV (1.4%), and more held layers by 0.09 eV (6.0%), where the percentages are of those energies' mean size. The film is taken to be this form of the crystal, though it may grow in another, or be amorphous. The clean slab has no moment in rev-vdW-DF2, but r²SCAN+rVV10 has a magnetic state that is 5 meV an atom lower, which isn't used.", "method": "Plane-wave PAW DFT in our DFT code. rev-vdW-DF2 made the structures and vibrations, from starts that learned potentials proposed, and r²SCAN+rVV10, optB88-vdW and RPBE are single points on those structures. optB88-vdW is close kin to rev-vdW-DF2, so their agreement shows little. RPBE has no dispersion, so it binds large fragments too weakly, to the slab and to each other. A star marks what is adsorbed. Energies are electronic, with no zero-point energy unless they say so. PET-MAD ran with D3 dispersion. The slab is Al48Ti36, with its lowest 48 atoms held, in a cell of 1.37 nm² by 30 Å, with a dipole correction. Its k-mesh is 2×2 shifted for structures and 3×3 for energies, which are extrapolated from a Gaussian smearing of 0.2 eV. Each energy had a search for lower electronic states. rev-vdW-DF2's also tested for a magnet, and the other methods have spin only where it found one. In a bond or a structure the slab's atoms are marked (s) and the layer's (l), and z is from the slab's highest atom under the layer alone. Atoms count as bonded within 1.22 times the sum of their covalent radii plus 0.1 Å, and hollows of different stacking aren't told apart. Wavenumbers are with the slab held still, so by the reduced mass the stretch of a bond to one of its atoms is too low, by up to about half where that atom is much the lighter. The layer is held still too, so the stretch of a heavy atom's bond to one of its light atoms can be several times too low. The layer serves as the surface. Its atoms stay near their places in the lowest arrangement found in which all touch the slab, and none of the slab's moves by over about 1.8 Å. Each energy is taken against that layer alone. Whatever the equation names is added to the whole layer. Whether such a layer would form, or last at a process's temperature, isn't tested here.", "the_layer_alone_in_rev-vdW-DF2": {"copies_by_their_bonds": {"Al to 4 Al and 1 Ti": 12, "Al to 1 Al": 12}, "contacts_of_bonding_length_between_copies": {"Al–Al": 72}}, "known_errors": ["Against 9 binding energies of H, O and small molecules on Ru, Rh and Ir, derived from measurements, the mean absolute error was 0.33 eV (29% of the mean size) in rev-vdW-DF2, 0.49 (43%) in r²SCAN+rVV10, 0.33 (29%) in optB88-vdW and 0.29 (25%) in RPBE. In rev-vdW-DF2, all of them were too strong. RPBE's error is mostly that of NH₃ and two alkanes, which it binds too weakly or not at all. In rev-vdW-DF2, 7 differences between them of over 0.2 eV (0.61 on average) were 25% off, and 100% had the right sign. So rev-vdW-DF2 missed our pass mark (0.2 eV and 25%, with differences under 50% off and 85% right in sign). Trends between faces are barely tested. No measured case had a halogen, a precursor or a large ligand, or was on Mo or a compound.", "In all 26 whole reactions that were checked against tabulated enthalpies (of metal halides, carbonyls and RuO₄), all four methods put the way from the gaseous precursor to the film too far uphill, by a mean 1.6 to 1.9 eV a molecule (47% to 57% of the mean size). Their spread doesn't show this error, and how it's shared among the steps is unknown.", "That check is of clean faces. Among spectators only two values were checked, water's binding among O on Ru and CO's barrier to burning among O on Rh (with 0.44 of a layer, against the measured 0.5), and the mean absolute error was 0.18 eV (20% of the mean size) in rev-vdW-DF2, 0.33 (37%) in r²SCAN+rVV10, 0.18 (21%) in optB88-vdW and 0.27 (30%) in RPBE. These are too few for a pass.", "A lower arrangement may exist. A fragment that is no step's reactant has seldom had such a start.", "Of 161 random states and tops on covered faces, a search twice as long from another seed found one lower by over 0.1 eV for 29 (18%), by 1.12 eV at most, and only a higher one for 25. It found one for 1 of the 2 that had none.", "In 14 random cases with no spin in the narrower cells, VASP's r²SCAN+rVV10 gave the saddles' heights over their two ends within 0.008 eV of this program's on average (1.0% of their mean size), and 0.04 eV at worst."], "search": "The learned potential PET-MAD relaxed 112 starts, and then 96 changes to the lowest. The starts brought the free molecule down onto the layer, and as that could bond its centre to the surface, 72 more were docked. Another learned potential relaxed the lowest again, with more starts. DFT relaxed 4 of the proposed structures.", "reaction": "AlH3(N(CH3)3)(g) → AlH3(N(CH3)3)*", "its_energy_eV": {"covered": {"rev-vdW-DF2": -1.32, "r²SCAN+rVV10": -1.57, "optB88-vdW": -1.29, "RPBE": -0.52, "range": "1.05 eV, 89% of their mean size (0.28 eV without RPBE)", "signs": "agree"}, "clean": {"rev-vdW-DF2": -1.9, "r²SCAN+rVV10": -2.16, "optB88-vdW": -1.82, "RPBE": -1.03}}, "rise_from_the_clean_face_eV": {"rev-vdW-DF2": 0.58, "r²SCAN+rVV10": 0.59, "optB88-vdW": 0.53, "RPBE": 0.51, "range": "0.08 eV, 14% of their mean size (0.06 eV without RPBE)", "signs": "agree"}, "in_rev-vdW-DF2": {"bonded": "Al to 5 Al; H to 1 Al (×3)", "bonded_on_the_clean_face": "Al to 4 Al and 1 Ti; H to 1 Al and 2 Ti; H to 1 Al (×2)", "bonds_to_the_slab_Å": {"Al1–Al(l)": [2.65, 2.84, 2.85, 2.99, 2.99], "H15–Al(l)": [1.71], "H16–Al(l)": [1.72], "H17–Al(l)": [1.75]}, "own_bonds_Å": {"Al1–N6": 2.1, "C2–N6": 1.49, "N6–C7": 1.48, "N6–C11": 1.49, "Al1–H15": 1.81, "Al1–H16": 1.82, "Al1–H17": 1.79}, "bader_charge_e": -0.95, "bader_charges_e": {"Al1": 1.54, "C2": 0.28, "N6": -1.12, "C7": 0.29, "C11": 0.28}, "work_function_eV": {"the_layer_alone": 4.44, "with_it": 3.11}, "wavenumbers_cm-1": "44 56 66 107 158 163 238 245 267 293 298 309 413 415 439 486 558 705 798 945 977 984 997 1032 1034 1079 1081 1210 1225 1229 1242 1382 1390 1391 1423 1428 1433 1435 1448 1454 1461 1464 2925 2928 2933 3004 3006 3012 3043 3045 3047", "structure_Å": "Al1 0.00 0.00 4.23; C2 1.69 0.05 6.66; H3 1.87 1.11 6.47; H4 2.38 -0.55 6.04; H5 1.86 -0.18 7.72; N6 0.29 -0.29 6.29; C7 -0.65 0.56 7.05; H8 -0.52 0.40 8.13; H9 -0.47 1.61 6.80; H10 -1.68 0.30 6.77; C11 0.05 -1.72 6.61; H12 -0.99 -1.99 6.36; H13 0.72 -2.35 6.01; H14 0.23 -1.90 7.68; H15 1.07 1.46 4.38; H16 -1.43 -1.12 4.34; H17 -1.32 1.20 4.37; Al(l) 1.77 -1.46 2.90; Al(l) -2.15 -1.53 2.84; Al(l) -2.11 1.64 2.87; Al(l) 1.78 1.76 2.85; Al(l) -0.21 0.09 1.40"}, "run_times": ["a search for a fragment's layers with the learned potential PET-MAD (114 atoms): 3,559 s on 16 vCPUs (AMD EPYC).", "anneals by molecular dynamics, and relaxations with a learned potential, and not DFT (108 atoms): 106 s on one shared H100.", "relaxations with a learned potential, and not DFT, 2 runs (108 to 125 atoms): 1 to 29 s each on one shared H100.", "rev-vdW-DF2 relaxation of a slab in our DFT code, 6 runs (108 to 125 atoms): 40 to 364 s each on 16 vCPUs (AMD EPYC).", "rev-vdW-DF2 single point on a slab in our DFT code, with a search for lower electronic states, 4 runs (108 to 125 atoms): 25 to 619 s each on 16 vCPUs (AMD EPYC, Intel Xeon).", "a search for a fragment's poses with the learned potential PET-MAD (125 atoms): 1,452 s on 16 vCPUs (AMD EPYC).", "r²SCAN+rVV10 single point on a slab in our DFT code, with a search for lower electronic states, 2 runs (108 to 125 atoms): 256 to 521 s each on 16 vCPUs (Intel Xeon).", "optB88-vdW single point on a slab in our DFT code, with a search for lower electronic states, 2 runs (108 to 125 atoms): 57 to 95 s each on 16 vCPUs (AMD EPYC, Intel Xeon).", "RPBE single point on a slab in our DFT code, with a search for lower electronic states, 2 runs (108 to 125 atoms): 35 to 211 s each on 16 vCPUs (AMD EPYC, Intel Xeon).", "rev-vdW-DF2 force constants of an adsorbate by finite differences in our DFT code, 3 runs (125 atoms): 570 to 798 s each on 16 vCPUs (AMD EPYC, Intel Xeon)."]}